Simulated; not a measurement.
{"fragment": "CCHCHCHC", "formula": "C5H3", "face": "Co(0001)", "about": "Part of a network of reactions for the thermal atomic layer deposition of Co on itself. The slab was cut from the crystal at rev-vdW-DF2's lattice (a = 2.478, c = 4.003 Å), and is 6.0 Å thick, with its lowest 50% of atoms held. It's a magnet in rev-vdW-DF2, with up to 1.7 μB on an atom, and the learned potentials that proposed its structures take no spin. In rev-vdW-DF2's tests of this slab with Cl, CO and an adatom, a finer k-mesh than the energies' moved an energy of adsorption by up to 0.02 eV (1.2%), a wider cell (where the site was the same) by 0.01 eV (0.7%), and more held layers by 0.02 eV (0.9%), where the percentages are of those energies' mean size. r²SCAN+rVV10 makes the clean slab a stronger magnet than rev-vdW-DF2 does (1.80 μB an atom against 1.67), and can stand apart on it: counted from CH₄ and H₂, it puts a C atom 0.67 eV higher, against at most 0.13 on the pure metals without spin.", "method": "Plane-wave PAW DFT. rev-vdW-DF2 made the structures and vibrations, from starts that learned potentials proposed, and r²SCAN+rVV10, optB88-vdW and RPBE are single points on those structures. optB88-vdW is close kin to rev-vdW-DF2, so their agreement shows little, and RPBE has no dispersion, so it binds large fragments too weakly. A star marks what is adsorbed. Each fragment is alone in its cell on a clean face, where a film that grows is crowded and rough. Energies are electronic, with no zero-point energy unless they say so. The slab is Co64, with its lowest 32 atoms held, in a cell of 0.85 nm² by 22.5 Å, with a dipole correction. Its k-mesh is 2×2 shifted for structures and 3×3 shifted for energies, which are extrapolated from a Gaussian smearing of 0.2 eV. Each energy had a search for lower electronic states. rev-vdW-DF2's also tested for a magnet, and the other methods have spin only where it found one. Free molecules and solids were relaxed in rev-vdW-DF2 too, in cells and meshes of their own, and each method has one cutoff for them and the slab. Atoms count as bonded within 1.22 times the sum of their covalent radii plus 0.1 Å, and hollows of different stacking aren't told apart. Wavenumbers are with the slab held still, so by the reduced mass the stretch of a bond to one of its atoms is too low, by up to about half where that atom is much the lighter.", "search": "The learned potential PET-MAD relaxed 112 starts, which were made by docking it at random sites. It then tried 96 changes to the lowest. Another learned potential relaxed 144 more starts. DFT relaxed 5 of the proposed structures.", "known_errors": ["Against 9 binding energies of H, O and small molecules on Ru, Rh and Ir, derived from measurements, the mean absolute error was 0.33 eV (29% of the mean size) in rev-vdW-DF2, 0.49 (43%) in r²SCAN+rVV10, 0.33 (29%) in optB88-vdW and 0.29 (25%) in RPBE. In rev-vdW-DF2, all of them were too strong. RPBE's error is mostly that of NH₃ and two alkanes, which it binds too weakly or not at all. In rev-vdW-DF2, 7 differences between them of over 0.2 eV (0.61 on average) were 25% off, and 100% had the right sign. So rev-vdW-DF2 missed our pass mark (0.2 eV and 25%, with differences under 50% off and 85% right in sign). Trends between faces are barely tested. No measured case had a halogen, a precursor or a large ligand, or was on Mo or a compound.", "A random 75 early fragments were searched again, about three times as hard and from another seed. In rev-vdW-DF2 that found a state over 0.1 eV lower (3% of a mean formation energy) in 6 of them, by at most 0.8 eV. The larger ones among them had had about 50 to 65 starts on PET-MAD, where later ones have 112."], "first_starts_that_became_something_else_on_PET-MAD": {"cyclo[CCCHCHCH]*": 7, "CHCCHCHC*": 2, "CCHCCC* + 2 H*": 1, "CCHCHCC* + H*": 1}, "formation_energy_eV": {"reaction": "5 CH4(g) → CCHCHCHC* + 8.5 H2(g)", "rev-vdW-DF2": 5.1, "r²SCAN+rVV10": 6.22, "optB88-vdW": 5.11, "RPBE": 6.75, "range": "1.65 eV, 28% of their mean size (1.12 eV without RPBE)", "signs": "agree"}, "in_rev-vdW-DF2": {"bonded": "C to 3 Co (×2)", "bonds_to_the_slab_Å": {"C1–Co(s)": [1.85, 1.93, 1.93], "C8–Co(s)": [1.85, 1.92, 1.92]}, "own_bonds_Å": {"C1–C2": 1.4, "C2–H3": 1.09, "C2–C4": 1.41, "C4–H5": 1.09, "C4–C6": 1.4, "C6–H7": 1.09, "C6–C8": 1.4}, "bader_charge_e": -0.92, "bader_charges_e": {"C1": -0.51, "C2": -0.01, "H3": 0.05, "C4": -0.0, "H5": 0.03, "C6": -0.01, "H7": 0.05, "C8": -0.51}, "work_function_eV": {"clean": 5.21, "with_it": 4.55}, "d_band_centre_of_the_bonded_atoms_when_clean_eV": -1.39, "moment_of_the_cell_μB": {"clean": 106.89, "with_it": 103.87}, "largest_move_of_a_slab_atom_Å": 0.08, "wavenumbers_cm-1": "88 175 179 301 349 359 431 463 529 575 682 805 808 922 1009 1138 1166 1212 1300 1430 1453 3042 3046 3080", "poses_and_their_eV_above_it_on_the_structures_mesh": [["C to 3 Co (×2)", 0.0], ["C to 3 Co (×2)", 0.03], ["C to 3 Co (×2)", 0.17], ["C to 3 Co (×2); C to 1 Co (×3)", 0.48]], "structure_Å": "C1 0.00 0.00 1.32; C2 0.11 0.06 2.71; H3 -0.67 -0.40 3.32; C4 1.20 0.68 3.35; H5 1.22 0.69 4.44; C6 2.25 1.30 2.66; H7 3.06 1.76 3.24; C8 2.32 1.33 1.26; Co(s) -0.09 -1.48 0.08; Co(s) -1.32 0.66 0.08; Co(s) 1.13 0.65 0.01; Co(s) 3.65 0.66 0.05; Co(s) 2.40 2.83 0.05"}, "run_times": ["a search for a fragment's poses with the learned potential PET-MAD (72 atoms): 818 s on 16 vCPUs (Intel Xeon).", "relaxations with a learned potential, and not DFT (72 atoms): 22 s on one shared H100.", "rev-vdW-DF2 relaxation of a slab, 6 runs (64 to 72 atoms): 82 to 1,431 s each on 16 vCPUs (AMD EPYC, Intel Xeon).", "rev-vdW-DF2 single point on a slab, with a search for lower electronic states, 3 runs (64 to 72 atoms): 138 to 429 s each on 16 vCPUs (Intel Xeon).", "r²SCAN+rVV10 single point on a slab, with a search for lower electronic states, 2 runs (64 to 72 atoms): 241 to 973 s each on 16 vCPUs (AMD EPYC, Intel Xeon).", "optB88-vdW single point on a slab, with a search for lower electronic states, 2 runs (64 to 72 atoms): 189 to 277 s each on 16 vCPUs (AMD EPYC, Intel Xeon).", "RPBE single point on a slab, with a search for lower electronic states, 2 runs (64 to 72 atoms): 124 to 220 s each on 16 vCPUs (AMD EPYC, Intel Xeon).", "rev-vdW-DF2 force constants of an adsorbate by finite differences in the DFT code, 2 runs (72 atoms): 570 to 1,730 s each on 16 vCPUs (AMD EPYC, Intel Xeon)."]}